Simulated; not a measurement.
{"formula": "La", "space_group": "Fm-3m", "property": "lattice thermal conductivity", "of": {"temperature_K": 300}, "method": {"name": "harmonic phonons by finite displacements in r²SCAN", "program": "Our DFT code for the forces and phonopy 4.13 for the interpolation, with our own scripts for the force constants and sums", "known_error": "In our tests of r²SCAN, 11 of 136 crystals with a measured structure had an imaginary mode, and in 7 crystals whose lowest mode was at 20i to 73i cm⁻¹, VASP's lay within 9 cm⁻¹ of it."}, "notes": ["The electrons are smeared by 0.15 eV, which weakens any anomaly that comes from the Fermi surface.", "In a metal an imaginary mode can depend on the functional: in our test on a compound without moments, one of about 70i cm⁻¹ in r²SCAN was a real 75 in PBEsol.", "The k-points can move a metal's low modes far: in our tests a denser mesh raised one by half in one metal, and made a large imaginary one real in another.", "The remaining notes are on the crystal's structure and ground state.", "A real form can lie above another if it is made at high pressure or temperature. DFT can also misrank two forms, as r²SCAN puts rutile above anatase, and hcp Co above bcc."], "values": {"conductivity_W_per_m_K": null}, "structure": {"cell": {"a": 5.286}, "sites": [["La", "4a", 0, 0, 0]], "relaxed_in": "r²SCAN", "starting_structure": "a measured one from the Crystallography Open Database"}, "ground_state": {"method": "r²SCAN", "program": "our DFT code", "energy_above_hull_meV_per_atom": 12, "magnetic_order": "none"}, "notes_on_the_results": {"notes": ["No conductivity was calculated, since the Boltzmann equation needs every phonon to be real.", "There are imaginary modes at 1 of the 16 wavevectors that were calculated. The lowest calculated mode is 25i cm⁻¹ at L. It moves the atoms mostly across the wavevector. So the crystal, as calculated, would distort at 0 K, unless zero-point motion prevents it. Heat can make such a structure stable, which harmonic phonons can't show.", "The remaining notes are on the crystal's structure and ground state.", "Another structure of this formula, a measured one (COD 9008525) in space group P6_3/mmc, lies 11 meV per atom below the crystal."]}, "run_times": {"this_property": ["Our DFT code, r²SCAN single point, 4 runs (1 atom): from 4 s (18×18×18 k-mesh) to 8 s (24×24×24 k-mesh) on 4 vCPUs (AMD EPYC), summing to 22 s.", "Our DFT code, r²SCAN single point, 19 runs: from 11 s (2 atoms, 2,916 k-points) to 71 s (6 atoms, 972 k-points) on 16 vCPUs, summing to 13 min.", "phonopy, phonon spectrum and thermal properties from given force constants (1 atom): 2 s on 4 vCPUs (AMD EPYC).", "phonopy, phonon density of states from given force constants (1 atom): 4 s on 4 vCPUs (AMD EPYC).", "Together these used 3.4 vCPU-hours."]}}